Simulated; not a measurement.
{"formula": "In6Ga8Sn", "space_group": "R-3", "property": "electric field gradients and quadrupole couplings", "method": {"name": "r²SCAN", "program": "dft", "known_error": "In our tests on 74 crystals, 83 quadrupole couplings of various elements lay typically 10% from the measured ones, and within 25% four times in five, though small ones can be far off."}, "notes": ["The gradients are for atoms at rest. Vzz is the tensor's principal value of largest size. A coupling is the size of eQVzz/h, for the isotope's tabulated quadrupole moment Q (Stone, IAEA, INDC(NDS)-0833, 2021). A site's number counts its element's sites in the structure's order.", "Spin–orbit coupling is left out, which can move the gradients at and beside In and Sn. In our tests it moved some heavy elements' by next to nothing, and Bi's in Bi₂Se₃ by over half.", "The remaining notes are on the crystal's structure and ground state.", "r²SCAN puts grey tin, the reference for Sn, about 0.1 eV per atom too far below white tin, the metal (against the real difference in Mehl et al., arXiv:2010.07168). So a metal's formation energy can be about 0.1 eV too high for each Sn atom, as our fit to measured intermetallics also finds, with a wide scatter. That changes its energy above the hull only where elemental Sn is a competing phase."], "caution": "Some of these results are doubtful; see the notes after them.", "values": {"sites": {"In": {"Vzz_1e21_V_per_m2": -5.65, "asymmetry": 0.54, "isotope": "115In", "quadrupole_coupling_size_MHz": 106, "highest_NQR_line_MHz": 17.2}, "Ga1": {"Vzz_1e21_V_per_m2": -4.09, "asymmetry": 0.0, "Vzz_axis": "along c", "isotope": "69Ga", "quadrupole_coupling_size_MHz": 16.9, "highest_NQR_line_MHz": 8.47}, "Ga2": {"Vzz_1e21_V_per_m2": 2.74, "asymmetry": 0.47, "Vzz_axis": "at 81° to its shortest bond (to Ga)", "isotope": "69Ga", "quadrupole_coupling_size_MHz": 11.3, "highest_NQR_line_MHz": 5.87}, "Sn": {"Vzz_1e21_V_per_m2": -6.74, "asymmetry": 0.0}}}, "structure": {"cell": {"a": 7.146, "c": 24.042}, "sites": [["In", "18f", -0.0076, 0.3462, 0.9278], ["Ga", "6c", 0, 0, 0.3303], ["Ga", "18f", 0.0005, 0.327, 0.1437], ["Sn", "3a", 0, 0, 0]], "relaxed_in": "r²SCAN", "starting_structure": "a calculated one from the Alexandria database"}, "ground_state": {"method": "r²SCAN", "program": "dft", "energy_above_hull_meV_per_atom": 80, "magnetic_order": "none"}, "notes_on_the_results": {"notes": ["At Ga2, a coarser mesh of k-points changes the gradient by 5%.", "By Löwdin's projections, Ga1's p orbital along the axis of Vzz holds 0.70 electrons, and the two across it 0.61 each on average; Ga2's p orbital along the axis of Vzz holds 0.66 electrons, and the two across it 0.66 each on average. These counts move charge from anions to cations, so they compare only between sites with like neighbours, and to about 0.03 electron. In our tests an imbalance of under 0.2 electron followed the gradient poorly.", "At In and Sn, a coarser mesh of k-points may change the gradient by up to a quarter, or by 0.04 × 10²¹ V/m² where it is small."]}, "run_times": {"this_property": ["r²SCAN single point with electric field gradients, 2 runs (15 atoms): 12 s (245 k-points) and 13 s (648 k-points) on 16 vCPUs.", "r²SCAN single point (15 atoms, 245 k-points): 8 s on 16 vCPUs (AMD EPYC).", "Together these used 8.8 vCPU-minutes."]}}